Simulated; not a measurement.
{"subject": "A step of wet etching: the Si–N bond of Si(OH)₂–NH in the ring Si(OH)₂NH(SiH₂NH), attacked in water by H₃PO₄, with 3 further water molecules", "context": "The cluster is a free molecule that stands for one site of silicon nitride, with no lattice to hold it. The etchant is met in hot phosphoric acid. Clusters and etchants are crossed systematically, so this needn't be a workable etch, and one step's rate isn't a film's etch rate.", "cluster_smiles": "O[Si:1]1(O)N[SiH2][NH:2]1", "etchant_smiles": "[OH:3]P(O)(O)=O", "numbered_atoms": "1 is the centre, 2 leaves it, and 3 or an atom like it attacks. Protons on N, O, S and halogens are free to move, so the names are of the starting forms.", "total_charge": 0, "method": {"search": "A learned potential (OrbMol-v2), with a correction for the solvent that we fitted to DFT, searched at random for the complexes, intermediates and saddles, with protons passing directly or by way of the other molecules. It kept only paths on which the named etchant breaks the named bond, though a water may bind the centre too, and which leave the cluster's other bonds whole. So an attack by another of the molecules, on another bond or on a capping group may be faster. Most of that search ran on a quicker network that we taught to copy the potential, which then refined the lowest. All structures are closed shells, so no path by way of radicals, or of the solid's own electrons and holes, was searched.", "structures_and_vibrations": "B3LYP-D4 in PySCF, in a C-PCM continuum of water with SMD's radii (but at least 2 Å for metals), then converged the lowest candidates, followed each saddle downhill to both its ends by relaxations in short steps, and gave the vibrations, by differences of its forces. Its basis is def2-SVP on H to F, and def2-TZVP on heavier atoms without the main groups' f functions, with diffuse functions on N, chalcogens and halogens. Every structure, vibration and energy here is from DFT or beyond. ", "energies": "Final energies are single points by PySCF, in the def2-TZVPD basis with density fitting, in SMD's continuum of water at 25 °C, with SMD18's radii for Br and I and at least 2 Å for each metal. Elements past Kr have def2's scalar-relativistic core potentials, and there is no other relativity, no spin–orbit coupling and no counterpoise correction. The second continuum is C-PCM, with 1.2 times the van der Waals radii (1.32 Å for H, and at least 2.4 Å for metals) and no surface tensions. The values in a vacuum are on the same structures. There most ions with two or more negative charges don't bind their last electrons, which only the basis holds in. CCSD(T) is a composite estimate of its basis limit in a vacuum, with ωB97M-V's solvation energy added: Hartree–Fock in quadruple zeta, MP2's correlation extrapolated from triple and quadruple zeta (both by PySCF), and Psi4's DLPNO-CCSD(T) less its local MP2 in triple zeta, with its normal cut-offs, but for a tight one on pairs and looser ones on triples. The bases are jun-cc-pV(n+d)Z for H, B to F and Al to Cl, cc-pwCVnZ for the d block, and aug-cc-pwCVnZ less its highest diffuse shell for the heavier p block, with core potentials from Cu on. The d block's outer cores and the heavier p block's d shells are correlated, and other cores are frozen. On 14 small reactions of ours, the local approximation was 0.014 eV (0.6% of their mean size) from canonical CCSD(T) on average, and at most 0.04 eV (3%), and bound every complex a little too weakly.", "charges_and_bond_orders": "Charges, Wiberg's bond orders (both in intrinsic atomic orbitals) and frontier levels are ωB97M-V's in SMD. Atoms are numbered by their lines in that point's own structure, and angles are in degrees.", "free_energies": "A free energy adds to each method's energy the zero-point and thermal terms of a rigid rotor and harmonic oscillator, with Grimme's free-rotor entropy for soft modes, at 1 mol/L. Each state is the lowest arrangement that was found for it, with no symmetry number or entropy of conformers, so values are for one bond. Changes of conformer and of hydrogen bonds, the moves of protons away from an intermediate's centre or within the reactants' and products' complexes, and a metal's uptake of water are all taken to be fast.", "barriers_and_rates": "The barrier is the largest rise in free energy along the path, from the separate reactants, their complex, or any intermediate that is reached before that rise's top. B3LYP-D4, with estimated thermal terms, judges which minima off the path are so reached. But where such a minimum seemed deep enough to raise the barrier, and its way in lay within about 30 kJ/mol of that top, ωB97M-V at 25 °C settles it for all methods. Every method's barrier is along the path that is lowest by ωB97M-V, which needn't be its own lowest. Rates are Eyring's, with no tunnelling or recrossing. The continuum is that of pure water at 25 °C at every temperature, which is a rough stand-in for a hot or concentrated bath, and its own entropy is counted in the energy. Bringing molecules together costs a gas's entropy here, so a barrier from the separate reactants probably grows too fast with temperature, by roughly 15 kJ/mol in 100 K, and these rates give no reliable activation energy."}, "known_errors": "These calculations missed their check against measurements, in every method. On 31 measured rates of molecules in water, ωB97M-V's barriers are 13 kJ/mol (17%) off on average, which is over a hundredfold in rate. It orders 49 of 53 clearly different pairs of molecules' rates rightly, but its differences are about as far off as the measured ones are large. Against 19 etch rates of Si, Ge and their compounds, each taken as one site's barrier, it's 27 kJ/mol (30%) off, and orders only 16 of 21 clear pairs rightly, so it doesn't predict selectivities. Its 22 activation energies are 30 kJ/mol (51%) too low on average. No molecule tested an oxidation, fluoride's attack on Si, or any bond of Si or Ge but Si–O, and nothing tested HfO₂, ZrO₂, a low-k film or any III–V compound but AlN. For Si–N bonds, ωB97M-V's barriers are 38 kJ/mol (40%) too low on average against six etch rates of silicon nitride, and they wrongly make it faster than silica in dilute HF. In our own tests, three new searches in place of the one, with an earlier and less thorough way of following them up, moved 102 barriers by 4 kJ/mol (6%) on average, 13 of them by over 10, and by at most 26. Converging and vibrating the structures again in a triple-zeta basis on every atom moved 21 smaller cases' barriers by 1.2 kJ/mol (1.4%) on average, and by at most 4. The forces leave out the grid's response. Adding it, on a finer grid, moved 34 structures' free energies by 0.3 kJ/mol on average (0.4% of a typical barrier), and by at most 3.", "separate_reactants": {"about": "The zero of every level is the cluster alone at 1 mol/L, and the etchant together with its waters at 1 mol/L, each in the continuum.", "cluster": {"centre": "Si2", "centre's_charge": 1.85, "centre's_neighbours": [{"atoms": "Si2–N6", "group": "NH(Si), which leaves", "length_ang": 1.721, "bond_order": 0.76, "charge": -1.22, "hydrogen_bonds_accepted": 0}, {"atoms": "Si2–O1", "group": "OH", "length_ang": 1.648, "bond_order": 0.75, "charge": -0.91, "hydrogen_bonds_accepted": 0, "angle_from_the_leaving_atom": 118}, {"atoms": "Si2–O3", "group": "OH", "length_ang": 1.643, "bond_order": 0.74, "charge": -0.91, "hydrogen_bonds_accepted": 0, "angle_from_the_leaving_atom": 116}, {"atoms": "Si2–N4", "group": "NH(Si)", "length_ang": 1.721, "bond_order": 0.76, "charge": -1.22, "hydrogen_bonds_accepted": 0, "angle_from_the_leaving_atom": 87}], "highest_filled_eV": -9.47, "lowest_empty_eV": 0.743}, "etchant_with_its_waters": {"molecules": "H₃PO₄ + 3 H₂O", "highest_filled_eV": -11.023, "imaginary_modes_counted_as_real_per_cm": ["14i"]}}, "mechanism": "associative: the centre takes a new group, and the bond breaks afterwards", "lowest_path_found": [{"point": "the reactants' complex", "molecules": "Si₂H₇N₂O₂⁺ + H₂PO₄⁻ + 3 H₂O", "free_energy_at_25_C_kJ_per_mol": {"ωB97M-V": 4.4, "PBE0-D3(BJ)": -4.9, "r²SCAN-D4": -6.1, "LC-ωPBE-D3(BJ)": 1.9, "ωB97M-V in C-PCM": 3.5}, "energy_without_thermal_terms_by_ωB97M-V_kJ_per_mol": -70.0, "centre": "Si2", "centre's_charge": 1.87, "centre's_neighbours": [{"atoms": "Si2–N6", "group": "NH₂(Si), which leaves", "length_ang": 1.851, "bond_order": 0.52, "charge": -0.99, "hydrogen_bonds_accepted": 0}, {"atoms": "Si2–O1", "group": "OH", "length_ang": 1.606, "bond_order": 0.84, "charge": -0.92, "hydrogen_bonds_accepted": 0, "angle_from_the_leaving_atom": 111}, {"atoms": "Si2–O3", "group": "OH", "length_ang": 1.611, "bond_order": 0.83, "charge": -0.92, "hydrogen_bonds_accepted": 0, "angle_from_the_leaving_atom": 111}, {"atoms": "Si2–N4", "group": "NH(Si)", "length_ang": 1.707, "bond_order": 0.8, "charge": -1.19, "hydrogen_bonds_accepted": 0, "angle_from_the_leaving_atom": 86}]}, {"point": "held point 1", "what": "No lower saddle was found for this part, in which Si2–O9 forms, H22 moves from O9 to O13, H26 moves from O13 to O14 and H29 moves from O14 to O11. In its place this is the structure relaxed with Si2–O9 held apart, from which DFT falls to the bonded side when it's let go.", "force_left_on_that_bond_eV_per_ang": 0.08, "free_energy_at_25_C_kJ_per_mol": {"ωB97M-V": 11.2, "PBE0-D3(BJ)": 3.7, "r²SCAN-D4": 0.3, "LC-ωPBE-D3(BJ)": 8.8, "ωB97M-V in C-PCM": 9.5}, "energy_without_thermal_terms_by_ωB97M-V_kJ_per_mol": -57.9, "centre": "Si2", "centre's_charge": 1.87, "centre's_neighbours": [{"atoms": "Si2–N6", "group": "NH₂(Si), which leaves", "length_ang": 1.862, "bond_order": 0.53, "charge": -0.96, "hydrogen_bonds_accepted": 0}, {"atoms": "Si2–O1", "group": "OH", "length_ang": 1.605, "bond_order": 0.85, "charge": -0.93, "hydrogen_bonds_accepted": 0, "angle_from_the_leaving_atom": 105}, {"atoms": "Si2–O3", "group": "OH", "length_ang": 1.606, "bond_order": 0.84, "charge": -0.92, "hydrogen_bonds_accepted": 0, "angle_from_the_leaving_atom": 111}, {"atoms": "Si2–N4", "group": "NH(Si)", "length_ang": 1.714, "bond_order": 0.76, "charge": -1.2, "hydrogen_bonds_accepted": 0, "angle_from_the_leaving_atom": 85}, {"atoms": "Si2–O9", "group": "OH(P)", "length_ang": 3.367, "bond_order": 0, "charge": -0.89, "hydrogen_bonds_accepted": 0, "angle_from_the_leaving_atom": 166}]}, {"point": "intermediate 1", "what": "an adduct", "molecules": "Si₂H₉PN₂O₆ + 3 H₂O", "free_energy_at_25_C_kJ_per_mol": {"ωB97M-V": -52.2, "PBE0-D3(BJ)": -53.1, "r²SCAN-D4": -58.1, "LC-ωPBE-D3(BJ)": -53.9, "ωB97M-V in C-PCM": -48.7}, "energy_without_thermal_terms_by_ωB97M-V_kJ_per_mol": -129.8, "centre": "Si2", "centre's_charge": 1.81, "centre's_neighbours": [{"atoms": "Si2–N6", "group": "NH₂(Si), which leaves", "length_ang": 2.077, "bond_order": 0.36, "charge": -0.96, "hydrogen_bonds_accepted": 0}, {"atoms": "Si2–O1", "group": "OH", "length_ang": 1.657, "bond_order": 0.74, "charge": -0.93, "hydrogen_bonds_accepted": 0, "angle_from_the_leaving_atom": 88}, {"atoms": "Si2–O3", "group": "OH", "length_ang": 1.667, "bond_order": 0.71, "charge": -0.91, "hydrogen_bonds_accepted": 0, "angle_from_the_leaving_atom": 87}, {"atoms": "Si2–N4", "group": "NH(Si)", "length_ang": 1.738, "bond_order": 0.74, "charge": -1.2, "hydrogen_bonds_accepted": 0, "angle_from_the_leaving_atom": 79}, {"atoms": "Si2–O7", "group": "O(P)", "length_ang": 1.785, "bond_order": 0.51, "charge": -0.97, "hydrogen_bonds_accepted": 1, "angle_from_the_leaving_atom": 172}]}, {"point": "saddle 1", "what": "Between the two ends of its descents, Si2–N6 breaks.", "unstable_mode_per_cm": "146i", "that_mode_mostly_changes": ["Si2–N6"], "free_energy_at_25_C_kJ_per_mol": {"ωB97M-V": -51.2, "PBE0-D3(BJ)": -49.7, "r²SCAN-D4": -55.8, "LC-ωPBE-D3(BJ)": -49.1, "ωB97M-V in C-PCM": -51.8}, "energy_without_thermal_terms_by_ωB97M-V_kJ_per_mol": -122.5, "centre": "Si2", "centre's_charge": 1.84, "centre's_neighbours": [{"atoms": "Si2–N6", "group": "NH₂(Si), which leaves", "length_ang": 2.452, "bond_order": 0.18, "charge": -1.0, "hydrogen_bonds_accepted": 0}, {"atoms": "Si2–O1", "group": "OH", "length_ang": 1.647, "bond_order": 0.75, "charge": -0.92, "hydrogen_bonds_accepted": 0, "angle_from_the_leaving_atom": 84}, {"atoms": "Si2–O3", "group": "OH", "length_ang": 1.65, "bond_order": 0.73, "charge": -0.91, "hydrogen_bonds_accepted": 0, "angle_from_the_leaving_atom": 83}, {"atoms": "Si2–N4", "group": "NH(Si)", "length_ang": 1.714, "bond_order": 0.78, "charge": -1.21, "hydrogen_bonds_accepted": 0, "angle_from_the_leaving_atom": 73}, {"atoms": "Si2–O9", "group": "O(P)", "length_ang": 1.727, "bond_order": 0.57, "charge": -0.97, "hydrogen_bonds_accepted": 1, "angle_from_the_leaving_atom": 173}]}, {"point": "the products' complex", "molecules": "Si₂H₉PN₂O₆ + 3 H₂O", "free_energy_at_25_C_kJ_per_mol": {"ωB97M-V": -116.7, "PBE0-D3(BJ)": -121.0, "r²SCAN-D4": -126.4, "LC-ωPBE-D3(BJ)": -119.8, "ωB97M-V in C-PCM": -119.6}, "energy_without_thermal_terms_by_ωB97M-V_kJ_per_mol": -194.5, "centre": "Si2", "centre's_charge": 1.91, "centre's_neighbours": [{"atoms": "Si2–N6", "group": "NH₃(Si), which leaves", "length_ang": 3.934, "bond_order": 0, "charge": -0.81, "hydrogen_bonds_accepted": 0}, {"atoms": "Si2–O1", "group": "OH", "length_ang": 1.622, "bond_order": 0.79, "charge": -0.93, "hydrogen_bonds_accepted": 0}, {"atoms": "Si2–O3", "group": "OH", "length_ang": 1.631, "bond_order": 0.77, "charge": -0.91, "hydrogen_bonds_accepted": 0}, {"atoms": "Si2–N4", "group": "NH(Si)", "length_ang": 1.714, "bond_order": 0.74, "charge": -1.2, "hydrogen_bonds_accepted": 0}, {"atoms": "Si2–O9", "group": "O(P)", "length_ang": 1.654, "bond_order": 0.67, "charge": -0.99, "hydrogen_bonds_accepted": 0}]}], "barrier": {"at_25_C_kJ_per_mol": {"ωB97M-V": 11.2, "PBE0-D3(BJ)": 8.7, "r²SCAN-D4": 6.5, "LC-ωPBE-D3(BJ)": 8.8, "ωB97M-V in C-PCM": 9.5}, "range_over_the_methods_kJ_per_mol": 4.7, "that_range_as_percent_of_ωB97M-V's_barrier": 42, "by_ωB97M-V_it_runs": "from the separate reactants to held point 1", "its_parts_by_ωB97M-V_kJ_per_mol": {"energy_in_a_vacuum": -88.0, "the_continuum": 30.1, "zero_point_energy": 12.4, "thermal_enthalpy": -3.9, "minus_T_times_entropy": 60.6}, "the_same_rise_by_the_structures'_B3LYP-D4_kJ_per_mol": -2.0}, "rates": [{"celsius": 25, "barrier_by_ωB97M-V_kJ_per_mol": 11.2, "log10_of_the_rate_per_second_with_1_mol_per_L_of_etchant": {"ωB97M-V": 10.8, "PBE0-D3(BJ)": 11.3, "r²SCAN-D4": 11.7, "LC-ωPBE-D3(BJ)": 11.2, "ωB97M-V in C-PCM": 11.1}, "log10_of_the_dilute_rate_constant_from_the_separate_reactants_by_ωB97M-V_L_per_mol_s": "so high that the reactants' meeting would limit it"}, {"celsius": 80, "barrier_by_ωB97M-V_kJ_per_mol": 22.7, "log10_of_the_rate_per_second_with_1_mol_per_L_of_etchant": {"ωB97M-V": 9.5, "PBE0-D3(BJ)": 10.6, "r²SCAN-D4": 11.1, "LC-ωPBE-D3(BJ)": 9.9, "ωB97M-V in C-PCM": 9.8}}, {"celsius": 160, "barrier_by_ωB97M-V_kJ_per_mol": 39.5, "log10_of_the_rate_per_second_with_1_mol_per_L_of_etchant": {"ωB97M-V": 8.2, "PBE0-D3(BJ)": 9.1, "r²SCAN-D4": 9.5, "LC-ωPBE-D3(BJ)": 8.5, "ωB97M-V in C-PCM": 8.4}}], "another_path": {"mechanism": "associative: the centre takes a new group, and the bond breaks afterwards", "points": ["the reactants' complex", {"point": "held point 2", "what": "No lower saddle was found for this part, in which Si2–O11 forms. In its place this is the structure relaxed with Si2–O11 held apart, from which DFT falls to the bonded side when it's let go.", "force_left_on_that_bond_eV_per_ang": 0.09, "free_energy_at_25_C_kJ_per_mol": {"ωB97M-V": 14.2, "PBE0-D3(BJ)": 8.9, "r²SCAN-D4": 4.6, "LC-ωPBE-D3(BJ)": 12.4, "ωB97M-V in C-PCM": 16.2}, "energy_without_thermal_terms_by_ωB97M-V_kJ_per_mol": -51.2, "centre": "Si2", "centre's_charge": 1.87, "centre's_neighbours": [{"atoms": "Si2–N6", "group": "NH(Si), which leaves", "length_ang": 1.717, "bond_order": 0.76, "charge": -1.2, "hydrogen_bonds_accepted": 0}, {"atoms": "Si2–O1", "group": "OH", "length_ang": 1.607, "bond_order": 0.83, "charge": -0.92, "hydrogen_bonds_accepted": 0, "angle_from_the_leaving_atom": 116}, {"atoms": "Si2–O3", "group": "OH", "length_ang": 1.603, "bond_order": 0.85, "charge": -0.93, "hydrogen_bonds_accepted": 0, "angle_from_the_leaving_atom": 119}, {"atoms": "Si2–N4", "group": "NH₂(Si)", "length_ang": 1.858, "bond_order": 0.54, "charge": -0.96, "hydrogen_bonds_accepted": 0, "angle_from_the_leaving_atom": 86}, {"atoms": "Si2–O11", "group": "OH(P)", "length_ang": 3.367, "bond_order": 0, "charge": -0.9, "hydrogen_bonds_accepted": 0, "angle_from_the_leaving_atom": 80}]}, {"point": "intermediate 2", "what": "an adduct", "molecules": "Si₂H₉PN₂O₆ + 3 H₂O", "free_energy_at_25_C_kJ_per_mol": {"ωB97M-V": -1.4, "PBE0-D3(BJ)": -3.1, "r²SCAN-D4": -10.0, "LC-ωPBE-D3(BJ)": -3.6, "ωB97M-V in C-PCM": 4.4}, "energy_without_thermal_terms_by_ωB97M-V_kJ_per_mol": -77.2, "note": "It's the same molecule as intermediate 3, but for its conformer and any protons away from the centre, with a like group named as the one that leaves. So no saddle need be crossed between them.", "centre": "Si2", "centre's_charge": 1.81, "centre's_neighbours": [{"atoms": "Si2–N6", "group": "NH(Si), which leaves", "length_ang": 1.736, "bond_order": 0.74, "charge": -1.19, "hydrogen_bonds_accepted": 0}, {"atoms": "Si2–O1", "group": "OH", "length_ang": 1.645, "bond_order": 0.76, "charge": -0.93, "hydrogen_bonds_accepted": 0, "angle_from_the_leaving_atom": 121}, {"atoms": "Si2–O3", "group": "OH", "length_ang": 1.639, "bond_order": 0.77, "charge": -0.94, "hydrogen_bonds_accepted": 0, "angle_from_the_leaving_atom": 121}, {"atoms": "Si2–N4", "group": "NH₂(Si)", "length_ang": 1.988, "bond_order": 0.42, "charge": -0.95, "hydrogen_bonds_accepted": 0, "angle_from_the_leaving_atom": 81}, {"atoms": "Si2–O11", "group": "OH(P)", "length_ang": 1.946, "bond_order": 0.37, "charge": -0.82, "hydrogen_bonds_accepted": 0, "angle_from_the_leaving_atom": 89}]}, {"point": "intermediate 3", "what": "an adduct", "molecules": "Si₂H₉PN₂O₆ + 3 H₂O", "free_energy_at_25_C_kJ_per_mol": {"ωB97M-V": -4.5, "PBE0-D3(BJ)": -6.9, "r²SCAN-D4": -13.5, "LC-ωPBE-D3(BJ)": -6.2, "ωB97M-V in C-PCM": 2.7}, "energy_without_thermal_terms_by_ωB97M-V_kJ_per_mol": -81.2, "note": "It's the same molecule as intermediate 2, but for its conformer and any protons away from the centre, with a like group named as the one that leaves. So no saddle need be crossed between them.", "centre": "Si2", "centre's_charge": 1.81, "centre's_neighbours": [{"atoms": "Si2–N6", "group": "NH₂(Si), which leaves", "length_ang": 1.999, "bond_order": 0.41, "charge": -0.96, "hydrogen_bonds_accepted": 0}, {"atoms": "Si2–O1", "group": "OH", "length_ang": 1.641, "bond_order": 0.76, "charge": -0.93, "hydrogen_bonds_accepted": 0, "angle_from_the_leaving_atom": 92}, {"atoms": "Si2–O3", "group": "OH", "length_ang": 1.642, "bond_order": 0.76, "charge": -0.94, "hydrogen_bonds_accepted": 0, "angle_from_the_leaving_atom": 92}, {"atoms": "Si2–N4", "group": "NH(Si)", "length_ang": 1.737, "bond_order": 0.74, "charge": -1.2, "hydrogen_bonds_accepted": 0, "angle_from_the_leaving_atom": 80}, {"atoms": "Si2–O9", "group": "OH(P)", "length_ang": 1.933, "bond_order": 0.38, "charge": -0.82, "hydrogen_bonds_accepted": 0, "angle_from_the_leaving_atom": 170}]}, {"point": "saddle 2", "what": "Between the two ends of its descents, H21 moves from O7 to O14.", "unstable_mode_per_cm": "441i", "that_mode_mostly_changes": ["O14–H21", "O7–H21"], "free_energy_at_25_C_kJ_per_mol": {"ωB97M-V": -1.1, "PBE0-D3(BJ)": -6.5, "r²SCAN-D4": -14.2, "LC-ωPBE-D3(BJ)": -4.9, "ωB97M-V in C-PCM": 7.1}, "energy_without_thermal_terms_by_ωB97M-V_kJ_per_mol": -75.8, "centre": "Si2", "centre's_charge": 1.81, "centre's_neighbours": [{"atoms": "Si2–N6", "group": "NH₂(Si), which leaves", "length_ang": 2.014, "bond_order": 0.4, "charge": -0.96, "hydrogen_bonds_accepted": 0}, {"atoms": "Si2–O1", "group": "OH", "length_ang": 1.643, "bond_order": 0.76, "charge": -0.93, "hydrogen_bonds_accepted": 0, "angle_from_the_leaving_atom": 92}, {"atoms": "Si2–O3", "group": "OH", "length_ang": 1.661, "bond_order": 0.72, "charge": -0.91, "hydrogen_bonds_accepted": 0, "angle_from_the_leaving_atom": 90}, {"atoms": "Si2–N4", "group": "NH(Si)", "length_ang": 1.735, "bond_order": 0.75, "charge": -1.19, "hydrogen_bonds_accepted": 0, "angle_from_the_leaving_atom": 80}, {"atoms": "Si2–O7", "group": "OH(P)", "length_ang": 1.88, "bond_order": 0.43, "charge": -0.85, "hydrogen_bonds_accepted": 0, "angle_from_the_leaving_atom": 171}], "other_changing_bonds": [{"atoms": "O7–H21", "length_ang": 1.151, "bond_order": 0.47}, {"atoms": "O14–H21", "length_ang": 1.284, "bond_order": 0.35}]}, "intermediate 1", "saddle 1", "the products' complex"], "barrier_at_25_C_kJ_per_mol": {"ωB97M-V": 14.2, "PBE0-D3(BJ)": 13.8, "r²SCAN-D4": 10.7, "LC-ωPBE-D3(BJ)": 12.4, "ωB97M-V in C-PCM": 16.2}}, "net_reaction": {"about": "That bond's reaction with the neutral reagent, between separate molecules in the continuum with no explicit water, each at 1 mol/L but for water, which is pure. The form of N[SiH2]N[Si](O)(O)OP(=O)(O)O that is used has NH₃(Si) and O(P) in place of the named form's NH₂(Si) and OH(P), since none was found that is clearly lower by ωB97M-V. Against eight measured equilibria, ωB97M-V's net reactions are 28 kJ/mol (109%) too favourable for the four in which HF replaces a borate's OH, and 6 (47%) off on average for the rest.", "smiles": "O=P(O)(O)O + O[Si]1(O)N[SiH2]N1 >> N[SiH2]N[Si](O)(O)OP(=O)(O)O", "free_energy_at_25_C_kJ_per_mol": {"ωB97M-V": -121.4, "PBE0-D3(BJ)": -123.4, "r²SCAN-D4": -129.1, "LC-ωPBE-D3(BJ)": -126.0, "CCSD(T)": -119.8, "ωB97M-V in C-PCM": -112.8}, "energy_without_thermal_terms_by_ωB97M-V_kJ_per_mol": -185.5}, "other_saddles_or_held_points": {"about": "These are the structures' own B3LYP-D4 energies, with no thermal terms, above the reactants' complex. None is on the paths above.", "list": [{"between": ["the products' complex", "an adduct"], "is_a_saddle": true, "energy_kJ_per_mol": -30.7, "changing_bonds_ang": ["Si–N 2.29"]}, {"between": ["intermediate 1", "an adduct"], "is_a_saddle": true, "energy_kJ_per_mol": -11.8, "changing_bonds_ang": ["N–H 1.33", "O–H 1.20"]}, {"between": ["the reactants' complex", "the products' complex"], "is_a_saddle": true, "energy_kJ_per_mol": 25.4, "changing_bonds_ang": ["Si–O 2.84"]}]}, "starts_in_the_search": 9326, "doubts": ["Some of these results are doubtful; see the notes after them."], "series": ["Si(OH)₂ in a ring of NH and SiH₂, in which what changes is the ring's size", "Si(OH)₂–NH in the ring Si(OH)₂NH(SiH₂NH) with each etchant"], "structures_ang": {"the separate cluster": ["O -1.851 0.786 0.916", "Si -0.791 0.065 -0.119", "O -1.763 -0.429 -1.348", "N 0.613 0.949 -0.576", "Si 1.703 -0.252 0.051", "N 0.274 -1.128 0.515", "H -1.491 1.160 1.735", "H -2.710 -0.231 -1.303", "H 0.756 1.840 -1.038", "H 2.563 -0.924 -0.955", "H 2.570 0.195 1.168", "H 0.127 -2.030 0.954"], "the reactants' complex": ["O 1.450 0.040 0.953", "Si 0.962 1.486 0.454", "O 1.026 1.745 -1.134", "N 1.507 2.797 1.404", "Si -0.009 3.266 2.070", "N -0.725 1.873 1.110", "O -1.940 -2.246 0.918", "P -1.012 -2.175 -0.253", "O -1.411 -0.876 -1.088", "O -1.242 -3.422 -1.245", "O 0.477 -2.179 0.009", "O -1.852 -0.158 2.633", "O 2.146 -2.196 -2.133", "O 0.494 -0.215 -2.841", "H 1.099 -0.824 0.565", "H 0.870 1.020 -1.803", "H 2.439 3.175 1.544", "H -0.579 4.549 1.620", "H -0.208 3.044 3.514", "H -1.426 2.132 0.403", "H -1.156 1.103 1.696", "H -0.777 -0.650 -1.825", "H -2.175 -3.584 -1.462", "H -1.253 -0.410 3.352", "H -1.884 -0.951 2.034", "H 1.575 -2.314 -1.332", "H 2.078 -3.032 -2.620", "H 1.155 -0.956 -2.756", "H 0.372 -0.041 -3.787"], "held point 1": ["O -0.953 -1.858 -1.138", "Si -0.291 -1.953 0.321", "O -0.816 -0.890 1.404", "N 1.368 -2.356 0.473", "Si 1.213 -3.981 0.999", "N -0.613 -3.695 0.896", "O -0.938 0.355 -2.456", "P -0.261 1.504 -1.760", "O 0.976 0.882 -0.982", "O 0.359 2.526 -2.838", "O -1.107 2.365 -0.858", "O -2.587 0.953 0.897", "O 2.153 2.410 0.789", "O -0.012 4.037 0.959", "H -0.967 -0.991 -1.669", "H -1.545 -0.222 1.196", "H 2.195 -1.787 0.312", "H 1.590 -4.288 2.390", "H 1.599 -5.048 0.060", "H -1.122 -3.773 1.787", "H -1.120 -4.288 0.225", "H 1.444 1.485 -0.318", "H 0.909 2.098 -3.516", "H -3.378 0.627 0.441", "H -2.107 1.509 0.226", "H 1.461 3.111 0.914", "H 2.923 2.870 0.420", "H 0.084 4.915 0.562", "H -0.458 3.485 0.265"], "intermediate 1": ["O 0.101 -2.835 0.151", "Si 0.833 -1.352 0.061", "O 1.150 -0.779 -1.472", "N 1.653 -0.667 1.432", "Si 3.182 -1.425 1.429", "N 2.664 -2.330 -0.026", "O -0.627 -0.354 0.304", "P -2.151 -0.593 0.058", "O -2.467 -0.100 -1.402", "O -2.922 0.328 1.067", "O -2.554 -2.013 0.238", "O -1.126 1.913 -2.334", "O -2.567 2.884 0.886", "O 0.004 2.400 0.108", "H -0.877 -2.801 0.233", "H 0.507 -0.135 -1.805", "H 1.249 0.009 2.073", "H 4.355 -0.572 1.141", "H 3.481 -2.335 2.556", "H 3.185 -2.148 -0.888", "H -0.040 1.450 0.342", "H -1.930 0.686 -1.765", "H 2.585 -3.346 0.071", "H -3.054 3.273 0.142", "H -0.502 1.661 -3.033", "H -1.617 2.910 0.619", "H -2.806 1.338 0.969", "H -0.573 2.209 -1.574", "H 0.863 2.723 0.418"], "saddle 1": ["O 0.071 -2.858 0.470", "Si 0.585 -1.488 -0.286", "O 0.755 -1.635 -1.921", "N 1.681 -0.453 0.531", "Si 3.241 -1.162 0.607", "N 2.766 -2.608 -0.255", "O -1.660 0.595 1.855", "P -2.051 -0.454 0.756", "O -0.842 -0.517 -0.249", "O -3.266 0.105 -0.053", "O -2.367 -1.781 1.344", "O -0.449 2.091 -1.437", "O -3.097 2.520 -0.932", "O 0.130 2.342 1.221", "H -0.822 -2.767 0.869", "H -0.027 -1.390 -2.439", "H 1.382 0.454 0.887", "H 4.292 -0.408 -0.117", "H 3.711 -1.464 1.979", "H 3.159 -2.772 -1.183", "H -0.972 1.311 1.607", "H -0.508 1.122 -1.328", "H 2.748 -3.493 0.254", "H -2.144 2.545 -1.190", "H 0.076 2.246 -2.237", "H -3.190 3.176 -0.224", "H -3.212 1.077 -0.373", "H 0.031 2.444 0.245", "H -0.024 3.222 1.598"], "the products' complex": ["O 0.680 -2.362 -0.163", "Si 0.912 -1.166 -1.235", "O 1.924 -1.618 -2.431", "N -0.570 -0.753 -1.990", "Si -2.164 -0.857 -1.396", "N -2.480 0.633 -0.377", "O 0.812 2.554 -0.403", "P 1.015 1.332 0.436", "O 1.590 0.139 -0.478", "O 2.211 1.611 1.437", "O -0.196 0.797 1.174", "O -1.484 2.820 -1.834", "O 2.708 -0.430 3.031", "O 0.282 -1.533 2.359", "H 0.528 -2.154 0.797", "H 2.866 -1.737 -2.237", "H -0.471 -0.207 -2.851", "H -2.343 -1.985 -0.470", "H -3.161 -0.795 -2.477", "H -1.745 0.704 0.373", "H -2.345 1.507 -0.941", "H 3.432 -0.984 2.700", "H 2.434 0.840 2.049", "H -1.833 3.710 -1.683", "H -0.634 2.781 -1.322", "H 1.889 -0.965 2.902", "H -3.409 0.666 0.062", "H -0.037 -0.642 2.047", "H -0.412 -1.904 2.924"], "held point 2": ["O -1.066 -2.014 -0.246", "Si 0.507 -1.738 -0.429", "O 0.917 -0.800 -1.662", "N 1.347 -3.373 -0.696", "Si 2.288 -3.128 0.881", "N 1.424 -1.655 1.020", "O -1.795 2.012 -1.352", "P -0.456 2.162 -0.686", "O 0.771 1.745 -1.466", "O -0.321 3.690 -0.254", "O -0.410 1.310 0.668", "O -2.745 0.524 1.666", "O -2.948 -0.339 -0.965", "O 2.034 4.334 0.812", "H -1.777 -1.399 -0.600", "H 0.888 0.223 -1.604", "H 0.721 -4.190 -0.710", "H 1.960 -4.207 1.829", "H 3.730 -3.057 0.584", "H 1.441 -0.940 1.742", "H 1.919 -3.436 -1.550", "H -1.300 1.102 1.082", "H 2.159 3.898 1.671", "H -3.082 0.150 0.822", "H -3.367 1.230 1.897", "H 0.567 3.926 0.145", "H -2.555 0.544 -1.223", "H -3.609 -0.567 -1.635", "H 2.756 3.992 0.260"], "intermediate 2": ["O -0.912 -1.782 -0.826", "Si 0.513 -1.033 -0.489", "O 1.381 -0.437 -1.745", "N 1.502 -2.758 -0.511", "Si 2.008 -2.486 1.202", "N 1.144 -1.015 1.128", "O -2.094 2.069 -1.406", "P -0.645 2.031 -1.047", "O 0.390 1.983 -2.126", "O -0.364 3.175 0.011", "O -0.376 0.663 -0.143", "O -2.095 0.296 1.662", "O -3.250 -0.299 -0.733", "O 2.047 2.905 1.054", "H -1.749 -1.262 -0.834", "H 1.145 0.486 -2.023", "H 0.908 -3.575 -0.684", "H 1.475 -3.545 2.083", "H 3.479 -2.402 1.316", "H 1.021 -0.283 1.821", "H 2.257 -2.789 -1.203", "H -1.044 0.574 0.659", "H 2.183 1.947 1.137", "H -2.802 0.041 1.027", "H -2.404 1.110 2.089", "H 0.567 3.136 0.394", "H -2.969 0.583 -1.087", "H -4.072 -0.536 -1.187", "H 2.756 3.202 0.461"], "intermediate 3": ["O -0.956 -2.287 -1.065", "Si -0.186 -1.622 0.223", "O -1.092 -1.148 1.507", "N 1.548 -1.578 0.311", "Si 1.923 -3.084 1.024", "N 0.150 -3.413 1.043", "O -1.584 -0.207 -2.601", "P -1.044 0.897 -1.754", "O -0.190 0.155 -0.540", "O 0.095 1.646 -2.568", "O -1.966 1.873 -1.096", "O -2.247 1.310 1.553", "O 1.021 1.851 0.835", "O 1.095 3.722 -1.177", "H -1.258 -1.649 -1.759", "H -1.504 -0.246 1.510", "H 2.154 -0.831 -0.014", "H 2.472 -3.070 2.396", "H 2.641 -4.067 0.186", "H -0.281 -3.532 1.966", "H -0.169 -4.196 0.463", "H 0.320 0.859 0.070", "H 0.460 2.457 -2.115", "H -3.188 1.245 1.775", "H -2.221 1.575 0.599", "H 0.453 2.145 1.566", "H 1.093 2.624 0.224", "H 1.955 4.078 -1.455", "H 0.507 4.492 -1.106"], "saddle 2": ["O 0.170 -2.869 0.355", "Si 1.048 -1.519 0.032", "O 1.140 -1.046 -1.558", "N 2.057 -0.770 1.229", "Si 3.527 -1.628 1.086", "N 2.729 -2.602 -0.202", "O -0.344 -0.313 0.415", "P -1.980 -0.443 0.240", "O -2.208 0.009 -1.272", "O -2.586 0.533 1.196", "O -2.309 -1.896 0.345", "O -1.602 2.632 -1.410", "O -3.369 3.037 0.550", "O 0.342 2.017 0.297", "H -0.806 -2.714 0.419", "H 0.450 -0.440 -1.866", "H 1.787 -0.025 1.864", "H 4.690 -0.892 0.548", "H 3.929 -2.471 2.230", "H 3.136 -2.538 -1.140", "H 0.010 0.781 0.393", "H -2.012 0.974 -1.437", "H 2.601 -3.599 -0.002", "H -2.317 2.966 -0.803", "H -1.597 3.199 -2.196", "H -4.309 3.023 0.315", "H -3.154 2.108 0.828", "H -0.270 2.383 -0.404", "H 1.246 2.100 -0.050"]}, "notes_on_the_results": {"doubts": ["The highest point of the climb is held point 1, and no saddle, so the barrier is only a rough one."]}, "run_times": ["search by a learned potential (OrbMol-v2) plus a model of solvation (29 atoms): 664 s on 32 vCPUs (AMD EPYC).", "convergence of saddles, with the descents to their ends, by B3LYP-D4 in C-PCM water, in PySCF, 8 runs (29 atoms): 296 to 1,694 s each on 16 vCPUs (AMD EPYC, Intel Xeon).", "relaxation of the lowest candidates by B3LYP-D4 in C-PCM water, in PySCF, 5 runs (29 atoms): 369 to 647 s each on 16 vCPUs (AMD EPYC, Intel Xeon).", "vibrations by B3LYP-D4 in C-PCM water, in PySCF, 9 runs (29 atoms): 657 to 1,386 s each on 32 vCPUs (AMD EPYC, Intel Xeon).", "def2-TZVPD single points in PySCF, in four functionals in SMD water, and in ωB97M-V also in C-PCM and a vacuum, 12 runs (29 atoms): 654 to 891 s each on 8 vCPUs (AMD EPYC).", "search by a learned potential (OrbMol-v2) plus a model of solvation, 3 runs (12 to 20 atoms): 87 to 428 s each on 16 vCPUs (AMD EPYC, Intel Xeon).", "relaxation of the lowest candidates by B3LYP-D4 in C-PCM water, in PySCF, 3 runs (8 to 17 atoms): 66 to 323 s each on 4 vCPUs (AMD EPYC).", "vibrations by B3LYP-D4 in C-PCM water, in PySCF, 2 runs (8 to 12 atoms): 79 to 248 s each on 4 vCPUs (AMD EPYC).", "vibrations by B3LYP-D4 in C-PCM water, in PySCF, 2 runs (17 to 20 atoms): 212 to 351 s each on 16 vCPUs (AMD EPYC).", "search by a learned potential (OrbMol-v2) plus a model of solvation (8 atoms): 161 s on 4 vCPUs (AMD EPYC).", "relaxation of the lowest candidates by B3LYP-D4 in C-PCM water, in PySCF (20 atoms): 337 s on 8 vCPUs (AMD EPYC).", "def2-TZVPD single points in PySCF, in four functionals in SMD water, and in ωB97M-V also in C-PCM and a vacuum, 4 runs (8 to 20 atoms): 144 to 658 s each on 4 vCPUs (AMD EPYC)."]}